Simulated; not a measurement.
{"material": "amorphous HfO₂ on 4H-SiC", "family": "amorphous insulators on GaN and silicon carbide", "design": {"channel": "4H-SiC", "host": "Hf", "guest": null, "share": 0.3, "nitrogen": 0}, "what": "one periodic stack of amorphous HfO₂ and 4H-SiC(0001), with two interfaces", "formula": "Hf31C120H24O74Si120", "method": "Quenched from the melt with the learned potential PET-MAD, and partly relaxed in r²SCAN with the channel's inner planes held. The barriers use this stack's line-up, HSE06 edges for the channel, and dielectric-dependent PBE0 edges for the vibrating glass. The channel is two mirrored halves, whose backs are capped with hydrogen and face each other across a gap.", "check_against_measurements": {"summary": "Barriers for holes were compared with 18 photoemission values from three groups, mostly of simple oxides on GaN. A change of insulator within one group's values was 0.63 eV off, against 1.03 eV for predicting no change, but among the metal oxides alone it was hardly better than predicting no change. Barriers for electrons failed the same check (1.6 eV off, no better than no change), and oxynitrides, the interface's own dipole and the other properties are unchecked.", "properties": {"barrier for holes": {"bar": "missed, with an error in a change of 0.63 eV, where 0.5 was allowed and predicting no change gives 1.03", "least_change_taken_as_resolved": "0.65 eV"}}, "failed": {"barrier for electrons": "an error in a change of 1.63 eV, against a bar of 0.50 and 1.60 for predicting no change"}}, "caveats": ["The hybrid's gaps of these glasses can miss those of real films by about 2 eV either way. Silica's is 9.9 eV against a measured 8.9 (Afanas'ev and Stesmans, 2000), and MgO's barriers on GaN are 2.3 eV for holes and 0.1 for electrons, against a measured 1.2 and 2.8 (Supardan and colleagues, 2019)."], "caution": "Some of these results are doubtful; see the notes after them.", "against_photoemission": "In this design's mean, the insulator's conduction edge over the channel's valence edge is 0.43 eV above one group's measured value, and the barrier for holes is 0.51 eV above one group's measured value.", "quench_ps": 13.8, "barriers_ev": {"electrons": 1.563, "holes": 1.536}, "r2scan_gap_at_one_k_point_ev": 0.881, "largest_force_left_ev_angstrom": 0.06, "structure_from_learned_potential": {"lattice_angstrom": [[9.228, 5.328, 0.0], [-9.228, 5.328, 0.0], [0.0, 0.0, 43.608]], "sites_fractional": [["Si", 0.9994, 0.4989, 0.6292], ["Si", 0.1649, 0.8304, 0.6303], ["Si", 0.0042, 0.0046, 0.6284], ["Si", 0.166, 0.3368, 0.627], ["Si", 0.3335, 0.6705, 0.6307], ["Si", 0.335, 0.1715, 0.6299], ["Si", 0.5035, 0.4991, 0.6299], ["Si", 0.6627, 0.8328, 0.6294], ["Si", 0.5009, 0.002, 0.6303], ["Si", 0.6675, 0.3339, 0.6276], ["Si", 0.8354, 0.6726, 0.629], ["Si", 0.8302, 0.1639, 0.627], ["C", 0.1659, 0.6656, 0.6151], ["C", 0.3319, 0.0007, 0.6164], ["C", 0.169, 0.17, 0.6138], ["C", 0.3372, 0.5043, 0.6156], ["C", 0.4988, 0.8348, 0.6147], ["C", 0.5005, 0.334, 0.614], ["C", 0.6667, 0.6677, 0.6148], ["C", 0.8328, 0.9973, 0.6147], ["C", 0.6647, 0.1663, 0.6135], ["C", 0.8353, 0.504, 0.6151], ["C", 0.0024, 0.8361, 0.6145], ["C", 0.9977, 0.3338, 0.6134], ["Si", 0.1666, 0.6665, 0.5713], ["Si", 0.333, 0.0001, 0.5718], ["Si", 0.1673, 0.167, 0.5706], ["Si", 0.3347, 0.5014, 0.5714], ["Si", 0.4996, 0.8335, 0.5712], ["Si", 0.4996, 0.3333, 0.5708], ["Si", 0.6664, 0.6668, 0.5711], ["Si", 0.833, 0.9989, 0.5709], ["Si", 0.6657, 0.1661, 0.5706], ["Si", 0.834, 0.501, 0.5711], ["Si", 0.0006, 0.8338, 0.571], ["Si", 0.9994, 0.3337, 0.5704], ["C", 0.1667, 0.5, 0.5564], ["C", 0.3333, 0.8333, 0.5564], ["C", 0.1667, 1.0, 0.5564], ["C", 0.3333, 0.3333, 0.5564], ["C", 0.5, 0.6667, 0.5564], ["C", 0.5, 0.1667, 0.5564], ["C", 0.6667, 0.5, 0.5564], ["C", 0.8333, 0.8333, 0.5564], ["C", 0.6667, 1.0, 0.5564], ["C", 0.8333, 0.3333, 0.5564], ["C", 0.0, 0.6667, 0.5564], ["C", 0.0, 0.1667, 0.5564], ["Si", 0.1667, 0.5, 0.5129], ["Si", 0.3333, 0.8333, 0.5129], ["Si", 0.1667, 1.0, 0.5129], ["Si", 0.3333, 0.3333, 0.5129], ["Si", 0.5, 0.6667, 0.5129], ["Si", 0.5, 0.1667, 0.5129], ["Si", 0.6667, 0.5, 0.5129], ["Si", 0.8333, 0.8333, 0.5129], ["Si", 0.6667, 1.0, 0.5129], ["Si", 0.8333, 0.3333, 0.5129], ["Si", 0.0, 0.6667, 0.5129], ["Si", 0.0, 0.1667, 0.5129], ["C", 0.1667, 0.6667, 0.4985], ["C", 0.3333, 0.0, 0.4985], ["C", 0.1667, 0.1667, 0.4985], ["C", 0.3333, 0.5, 0.4985], ["C", 0.5, 0.8333, 0.4985], ["C", 0.5, 0.3333, 0.4985], ["C", 0.6667, 0.6667, 0.4985], ["C", 0.8333, 0.0, 0.4985], ["C", 0.6667, 0.1667, 0.4985], ["C", 0.8333, 0.5, 0.4985], ["C", 0.0, 0.8333, 0.4985], ["C", 0.0, 0.3333, 0.4985], ["Si", 0.1667, 0.6667, 0.4552], ["Si", 0.3333, 0.0, 0.4552], ["Si", 0.1667, 0.1667, 0.4552], ["Si", 0.3333, 0.5, 0.4552], ["Si", 0.5, 0.8333, 0.4552], ["Si", 0.5, 0.3333, 0.4552], ["Si", 0.6667, 0.6667, 0.4552], ["Si", 0.8333, 0.0, 0.4552], ["Si", 0.6667, 0.1667, 0.4552], ["Si", 0.8333, 0.5, 0.4552], ["Si", 0.0, 0.8333, 0.4552], ["Si", 0.0, 0.3333, 0.4552], ["C", 1.0, 0.5, 0.4409], ["C", 0.1667, 0.8333, 0.4409], ["C", 0.0, 0.0, 0.4409], ["C", 0.1667, 0.3333, 0.4409], ["C", 0.3333, 0.6667, 0.4409], ["C", 0.3333, 0.1667, 0.4409], ["C", 0.5, 0.5, 0.4409], ["C", 0.6667, 0.8333, 0.4409], ["C", 0.5, 1.0, 0.4409], ["C", 0.6667, 0.3333, 0.4409], ["C", 0.8333, 0.6667, 0.4409], ["C", 0.8333, 0.1667, 0.4409], ["Si", 1.0, 0.5, 0.3975], ["Si", 0.1667, 0.8333, 0.3975], ["Si", 0.0, 0.0, 0.3975], ["Si", 0.1667, 0.3333, 0.3975], ["Si", 0.3333, 0.6667, 0.3975], ["Si", 0.3333, 0.1667, 0.3975], ["Si", 0.5, 0.5, 0.3975], ["Si", 0.6667, 0.8333, 0.3975], ["Si", 0.5, 1.0, 0.3975], ["Si", 0.6667, 0.3333, 0.3975], ["Si", 0.8333, 0.6667, 0.3975], ["Si", 0.8333, 0.1667, 0.3975], ["C", 0.1667, 0.6667, 0.383], ["C", 0.3333, 0.0, 0.383], ["C", 0.1667, 0.1667, 0.383], ["C", 0.3333, 0.5, 0.383], ["C", 0.5, 0.8333, 0.383], ["C", 0.5, 0.3333, 0.383], ["C", 0.6667, 0.6667, 0.383], ["C", 0.8333, 0.0, 0.383], ["C", 0.6667, 0.1667, 0.383], ["C", 0.8333, 0.5, 0.383], ["C", 0.0, 0.8333, 0.383], ["C", 0.0, 0.3333, 0.383], ["H", 0.1667, 0.6667, 0.3585], ["H", 0.3333, 0.0, 0.3585], ["H", 0.1667, 0.1667, 0.3585], ["H", 0.3333, 0.5, 0.3585], ["H", 0.5, 0.8333, 0.3585], ["H", 0.5, 0.3333, 0.3585], ["H", 0.6667, 0.6667, 0.3585], ["H", 0.8333, 0.0, 0.3585], ["H", 0.6667, 0.1667, 0.3585], ["H", 0.8333, 0.5, 0.3585], ["H", 0.0, 0.8333, 0.3585], ["H", 0.0, 0.3333, 0.3585], ["Si", 0.0007, 0.5042, 0.0008], ["Si", 0.1643, 0.8347, 0.0002], ["Si", 0.9996, 0.0018, 0.0083], ["Si", 0.1663, 0.337, 0.9997], ["Si", 0.3309, 0.6621, 0.9994], ["Si", 0.3379, 0.1665, 1.0], ["Si", 0.4975, 0.4977, 0.0003], ["Si", 0.6642, 0.8313, 0.0005], ["Si", 0.497, 0.995, 0.0001], ["Si", 0.6675, 0.3368, 0.9992], ["Si", 0.8313, 0.6693, 0.0007], ["Si", 0.8339, 0.1768, 0.9974], ["C", 0.1681, 0.6701, 0.014], ["C", 0.3323, 0.9989, 0.0145], ["C", 0.1691, 0.1687, 0.0134], ["C", 0.3322, 0.499, 0.0149], ["C", 0.4977, 0.8304, 0.0147], ["C", 0.5003, 0.3328, 0.0147], ["C", 0.6644, 0.6661, 0.0147], ["C", 0.8326, 0.0044, 0.0127], ["C", 0.6642, 0.1663, 0.0131], ["C", 0.8325, 0.5023, 0.0146], ["C", 0.9995, 0.8345, 0.0157], ["C", 0.9998, 0.3352, 0.0144], ["Si", 0.1675, 0.6674, 0.0575], ["Si", 0.3338, 0.9998, 0.0578], ["Si", 0.1681, 0.1679, 0.0583], ["Si", 0.3331, 0.5003, 0.0578], ["Si", 0.4989, 0.8322, 0.0578], ["Si", 0.5006, 0.3332, 0.0578], ["Si", 0.6655, 0.6658, 0.0578], ["Si", 0.8325, 0.0012, 0.058], ["Si", 0.6664, 0.1671, 0.057], ["Si", 0.8326, 0.4999, 0.0577], ["Si", 0.0, 0.8328, 0.059], ["Si", 0.9997, 0.3339, 0.0575], ["C", 0.1667, 0.5, 0.072], ["C", 0.3333, 0.8333, 0.072], ["C", 0.1667, 1.0, 0.072], ["C", 0.3333, 0.3333, 0.072], ["C", 0.5, 0.6667, 0.072], ["C", 0.5, 0.1667, 0.072], ["C", 0.6667, 0.5, 0.072], ["C", 0.8333, 0.8333, 0.072], ["C", 0.6667, 1.0, 0.072], ["C", 0.8333, 0.3333, 0.072], ["C", 0.0, 0.6667, 0.072], ["C", 0.0, 0.1667, 0.072], ["Si", 0.1667, 0.5, 0.1155], ["Si", 0.3333, 0.8333, 0.1155], ["Si", 0.1667, 1.0, 0.1155], ["Si", 0.3333, 0.3333, 0.1155], ["Si", 0.5, 0.6667, 0.1155], ["Si", 0.5, 0.1667, 0.1155], ["Si", 0.6667, 0.5, 0.1155], ["Si", 0.8333, 0.8333, 0.1155], ["Si", 0.6667, 1.0, 0.1155], ["Si", 0.8333, 0.3333, 0.1155], ["Si", 0.0, 0.6667, 0.1155], ["Si", 0.0, 0.1667, 0.1155], ["C", 0.1667, 0.6667, 0.1299], ["C", 0.3333, 0.0, 0.1299], ["C", 0.1667, 0.1667, 0.1299], ["C", 0.3333, 0.5, 0.1299], ["C", 0.5, 0.8333, 0.1299], ["C", 0.5, 0.3333, 0.1299], ["C", 0.6667, 0.6667, 0.1299], ["C", 0.8333, 0.0, 0.1299], ["C", 0.6667, 0.1667, 0.1299], ["C", 0.8333, 0.5, 0.1299], ["C", 0.0, 0.8333, 0.1299], ["C", 0.0, 0.3333, 0.1299], ["Si", 0.1667, 0.6667, 0.1732], ["Si", 0.3333, 0.0, 0.1732], ["Si", 0.1667, 0.1667, 0.1732], ["Si", 0.3333, 0.5, 0.1732], ["Si", 0.5, 0.8333, 0.1732], ["Si", 0.5, 0.3333, 0.1732], ["Si", 0.6667, 0.6667, 0.1732], ["Si", 0.8333, 0.0, 0.1732], ["Si", 0.6667, 0.1667, 0.1732], ["Si", 0.8333, 0.5, 0.1732], ["Si", 0.0, 0.8333, 0.1732], ["Si", 0.0, 0.3333, 0.1732], ["C", 1.0, 0.5, 0.1875], ["C", 0.1667, 0.8333, 0.1875], ["C", 0.0, 0.0, 0.1875], ["C", 0.1667, 0.3333, 0.1875], ["C", 0.3333, 0.6667, 0.1875], ["C", 0.3333, 0.1667, 0.1875], ["C", 0.5, 0.5, 0.1875], ["C", 0.6667, 0.8333, 0.1875], ["C", 0.5, 1.0, 0.1875], ["C", 0.6667, 0.3333, 0.1875], ["C", 0.8333, 0.6667, 0.1875], ["C", 0.8333, 0.1667, 0.1875], ["Si", 1.0, 0.5, 0.231], ["Si", 0.1667, 0.8333, 0.231], ["Si", 0.0, 0.0, 0.231], ["Si", 0.1667, 0.3333, 0.231], ["Si", 0.3333, 0.6667, 0.231], ["Si", 0.3333, 0.1667, 0.231], ["Si", 0.5, 0.5, 0.231], ["Si", 0.6667, 0.8333, 0.231], ["Si", 0.5, 1.0, 0.231], ["Si", 0.6667, 0.3333, 0.231], ["Si", 0.8333, 0.6667, 0.231], ["Si", 0.8333, 0.1667, 0.231], ["C", 0.1667, 0.6667, 0.2454], ["C", 0.3333, 0.0, 0.2454], ["C", 0.1667, 0.1667, 0.2454], ["C", 0.3333, 0.5, 0.2454], ["C", 0.5, 0.8333, 0.2454], ["C", 0.5, 0.3333, 0.2454], ["C", 0.6667, 0.6667, 0.2454], ["C", 0.8333, 0.0, 0.2454], ["C", 0.6667, 0.1667, 0.2454], ["C", 0.8333, 0.5, 0.2454], ["C", 0.0, 0.8333, 0.2454], ["C", 0.0, 0.3333, 0.2454], ["H", 0.1667, 0.6667, 0.27], ["H", 0.3333, 0.0, 0.27], ["H", 0.1667, 0.1667, 0.27], ["H", 0.3333, 0.5, 0.27], ["H", 0.5, 0.8333, 0.27], ["H", 0.5, 0.3333, 0.27], ["H", 0.6667, 0.6667, 0.27], ["H", 0.8333, 0.0, 0.27], ["H", 0.6667, 0.1667, 0.27], ["H", 0.8333, 0.5, 0.27], ["H", 0.0, 0.8333, 0.27], ["H", 0.0, 0.3333, 0.27], ["O", 0.994, 0.6944, 0.7252], ["O", 0.7372, 0.3276, 0.8961], ["Hf", 0.1868, 0.0913, 0.8672], ["Hf", 0.6317, 0.1693, 0.7559], ["O", 0.1748, 0.9536, 0.7895], ["Hf", 0.5133, 0.3429, 0.8086], ["O", 0.1711, 0.3404, 0.9628], ["O", 0.2453, 0.4743, 0.8684], ["O", 0.8126, 0.8914, 0.8385], ["O", 0.199, 0.4516, 0.7757], ["O", 0.0895, 0.9129, 0.8444], ["O", 0.4492, 0.1469, 0.7308], ["O", 0.4858, 0.1594, 0.7882], ["O", 0.6697, 0.3336, 0.6648], ["Hf", 0.6659, 0.67, 0.6961], ["O", 0.0009, 0.5116, 0.964], ["O", 0.6428, 0.819, 0.6676], ["O", 0.3415, 0.1939, 0.6679], ["O", 0.0262, 0.0165, 0.6663], ["O", 0.3993, 0.194, 0.8532], ["Hf", 0.8376, 0.5851, 0.7606], ["Hf", 0.508, 0.8127, 0.9348], ["O", 0.4329, 0.6335, 0.908], ["Hf", 0.3714, 0.5004, 0.7468], ["Hf", 0.8728, 0.3737, 0.9318], ["O", 0.3957, 0.4228, 0.8315], ["O", 0.7774, 0.8905, 0.7822], ["O", 0.469, 0.1566, 0.9094], ["Hf", 0.0297, 0.2889, 0.861], ["O", 0.8372, 0.8442, 0.7189], ["Hf", 0.815, 0.9695, 0.8788], ["O", 0.0286, 0.122, 0.8892], ["O", 0.2413, 0.5101, 0.7176], ["O", 0.8387, 0.8264, 0.9054], ["O", 0.8403, 0.6967, 0.667], ["Hf", 0.0921, 0.7505, 0.816], ["Hf", 0.286, 0.5323, 0.8178], ["O", 0.9984, 0.4897, 0.6681], ["O", 0.499, 0.9864, 0.849], ["O", 0.6162, 0.9105, 0.8969], ["Hf", 0.4947, 0.8567, 0.6994], ["O", 0.9145, 0.5849, 0.9113], ["Hf", 0.5089, 0.3476, 0.9326], ["Hf", 0.6614, 0.7124, 0.8093], ["O", 0.153, 0.0303, 0.7194], ["O", 0.0487, 0.399, 0.8223], ["Hf", 0.5785, 0.1785, 0.867], ["O", 0.7688, 0.3796, 0.7738], ["Hf", 0.9821, 0.3905, 0.7759], ["O", 0.615, 0.492, 0.9008], ["O", 0.973, 0.6217, 0.849], ["O", 0.0461, 0.0924, 0.7675], ["Hf", 0.8803, 0.3062, 0.6955], ["Hf", 0.4742, 0.5197, 0.8726], ["Hf", 0.9631, 0.7747, 0.9266], ["O", 0.6598, 0.8358, 0.9637], ["Hf", 0.7895, 0.5193, 0.8696], ["O", 0.1583, 0.3377, 0.664], ["Hf", 0.0166, 0.8494, 0.6967], ["O", 0.6459, 0.5352, 0.7867], ["O", 0.8465, 0.6985, 0.9646], ["O", 0.4762, 0.9674, 0.9624], ["O", 0.9911, 0.4508, 0.7306], ["O", 0.8176, 0.1606, 0.8655], ["O", 0.3463, 0.325, 0.7194], ["O", 0.8277, 0.1775, 0.7706], ["O", 0.6727, 0.3486, 0.9612], ["O", 0.4909, 0.4804, 0.9633], ["O", 0.6709, 0.5965, 0.8482], ["Hf", 0.4086, 0.7992, 0.866], ["O", 0.9774, 0.1902, 0.7145], ["O", 0.8991, 0.7451, 0.7966], ["O", 0.5029, 0.6988, 0.846], ["O", 0.7054, 0.279, 0.7168], ["O", 0.0937, 0.1608, 0.8343], ["O", 0.4613, 0.6366, 0.7878], ["O", 0.6422, 0.9974, 0.7318], ["O", 0.0384, 0.3812, 0.9081], ["O", 0.1523, 0.8477, 0.9627], ["O", 0.504, 0.9972, 0.6676], ["O", 0.1535, 0.9573, 0.9074], ["Hf", 0.9897, 0.9729, 0.8053], ["Hf", 0.531, 0.3123, 0.6989], ["O", 0.663, 0.5101, 0.7232], ["O", 0.0221, 0.5988, 0.7829], ["O", 0.2607, 0.7117, 0.831], ["O", 0.6756, 0.3488, 0.8392], ["Hf", 0.2416, 0.4545, 0.9243], ["Hf", 0.2787, 0.1151, 0.7588], ["Hf", 0.1624, 0.206, 0.6944], ["O", 0.5254, 0.4976, 0.6679], ["O", 0.8344, 0.2033, 0.9607], ["O", 0.3176, 0.8037, 0.7222], ["O", 0.3433, 0.833, 0.9091], ["Hf", 0.321, 0.9844, 0.9324], ["O", 0.3504, 0.1621, 0.9625], ["O", 0.1458, 0.8093, 0.6683], ["O", 0.8223, 0.1574, 0.6638], ["Hf", 0.1571, 0.6276, 0.7039], ["O", 0.3352, 0.3441, 0.9081], ["Hf", 0.8472, 0.0191, 0.7448], ["O", 0.5239, 0.6878, 0.7226], ["O", 0.3586, 0.313, 0.7769], ["O", 0.3286, 0.6856, 0.6684], ["O", 0.3321, 0.6486, 0.9615]]}, "structure_after_r2scan": {"lattice_angstrom": [[9.228, 5.328, 0.0], [-9.228, 5.328, 0.0], [0.0, 0.0, 43.608]], "sites_fractional": [["Si", 0.9994, 0.4969, 0.629], ["Si", 0.1647, 0.829, 0.6298], ["Si", 0.0047, 0.003, 0.6281], ["Si", 0.1652, 0.3343, 0.6268], ["Si", 0.3331, 0.6689, 0.6301], ["Si", 0.3355, 0.1706, 0.6293], ["Si", 0.5037, 0.4982, 0.6294], ["Si", 0.6627, 0.8314, 0.629], ["Si", 0.5013, 0.0005, 0.6297], ["Si", 0.6666, 0.3326, 0.6271], ["Si", 0.8353, 0.6716, 0.6286], ["Si", 0.8305, 0.1635, 0.6266], ["C", 0.1656, 0.6642, 0.6148], ["C", 0.3322, 0.9995, 0.6162], ["C", 0.1689, 0.1687, 0.6135], ["C", 0.3364, 0.5024, 0.6156], ["C", 0.4988, 0.8334, 0.6143], ["C", 0.5004, 0.3333, 0.6135], ["C", 0.6668, 0.6669, 0.6144], ["C", 0.8332, 0.9966, 0.6146], ["C", 0.6649, 0.1654, 0.6132], ["C", 0.8352, 0.5028, 0.615], ["C", 0.0023, 0.8349, 0.6141], ["C", 0.9981, 0.3326, 0.6131], ["Si", 0.1664, 0.6661, 0.5712], ["Si", 0.333, 0.9999, 0.5717], ["Si", 0.1673, 0.1668, 0.5706], ["Si", 0.3346, 0.501, 0.5714], ["Si", 0.4996, 0.8332, 0.5711], ["Si", 0.4996, 0.3332, 0.5707], ["Si", 0.6665, 0.6666, 0.571], ["Si", 0.8331, 0.9987, 0.571], ["Si", 0.6656, 0.1659, 0.5705], ["Si", 0.8341, 0.5008, 0.5711], ["Si", 0.0006, 0.8336, 0.5709], ["Si", 0.9995, 0.3335, 0.5704], ["C", 0.1667, 0.5, 0.5564], ["C", 0.3333, 0.8333, 0.5564], ["C", 0.1667, 1.0, 0.5564], ["C", 0.3333, 0.3333, 0.5564], ["C", 0.5, 0.6667, 0.5564], ["C", 0.5, 0.1667, 0.5564], ["C", 0.6667, 0.5, 0.5564], ["C", 0.8333, 0.8333, 0.5564], ["C", 0.6667, 1.0, 0.5564], ["C", 0.8333, 0.3333, 0.5564], ["C", 0.0, 0.6667, 0.5564], ["C", 0.0, 0.1667, 0.5564], ["Si", 0.1667, 0.5, 0.5129], ["Si", 0.3333, 0.8333, 0.5129], ["Si", 0.1667, 1.0, 0.5129], ["Si", 0.3333, 0.3333, 0.5129], ["Si", 0.5, 0.6667, 0.5129], ["Si", 0.5, 0.1667, 0.5129], ["Si", 0.6667, 0.5, 0.5129], ["Si", 0.8333, 0.8333, 0.5129], ["Si", 0.6667, 1.0, 0.5129], ["Si", 0.8333, 0.3333, 0.5129], ["Si", 0.0, 0.6667, 0.5129], ["Si", 0.0, 0.1667, 0.5129], ["C", 0.1667, 0.6667, 0.4985], ["C", 0.3333, 0.0, 0.4985], ["C", 0.1667, 0.1667, 0.4985], ["C", 0.3333, 0.5, 0.4985], ["C", 0.5, 0.8333, 0.4985], ["C", 0.5, 0.3333, 0.4985], ["C", 0.6667, 0.6667, 0.4985], ["C", 0.8333, 0.0, 0.4985], ["C", 0.6667, 0.1667, 0.4985], ["C", 0.8333, 0.5, 0.4985], ["C", 0.0, 0.8333, 0.4985], ["C", 0.0, 0.3333, 0.4985], ["Si", 0.1667, 0.6667, 0.4552], ["Si", 0.3333, 0.0, 0.4552], ["Si", 0.1667, 0.1667, 0.4552], ["Si", 0.3333, 0.5, 0.4552], ["Si", 0.5, 0.8333, 0.4552], ["Si", 0.5, 0.3333, 0.4552], ["Si", 0.6667, 0.6667, 0.4552], ["Si", 0.8333, 0.0, 0.4552], ["Si", 0.6667, 0.1667, 0.4552], ["Si", 0.8333, 0.5, 0.4552], ["Si", 0.0, 0.8333, 0.4552], ["Si", 0.0, 0.3333, 0.4552], ["C", 1.0, 0.5, 0.4409], ["C", 0.1667, 0.8333, 0.4409], ["C", 0.0, 0.0, 0.4409], ["C", 0.1667, 0.3333, 0.4409], ["C", 0.3333, 0.6667, 0.4409], ["C", 0.3333, 0.1667, 0.4409], ["C", 0.5, 0.5, 0.4409], ["C", 0.6667, 0.8333, 0.4409], ["C", 0.5, 1.0, 0.4409], ["C", 0.6667, 0.3333, 0.4409], ["C", 0.8333, 0.6667, 0.4409], ["C", 0.8333, 0.1667, 0.4409], ["Si", 1.0, 0.5, 0.3975], ["Si", 0.1667, 0.8333, 0.3975], ["Si", 0.0, 0.0, 0.3975], ["Si", 0.1667, 0.3333, 0.3975], ["Si", 0.3333, 0.6667, 0.3975], ["Si", 0.3333, 0.1667, 0.3975], ["Si", 0.5, 0.5, 0.3975], ["Si", 0.6667, 0.8333, 0.3975], ["Si", 0.5, 1.0, 0.3975], ["Si", 0.6667, 0.3333, 0.3975], ["Si", 0.8333, 0.6667, 0.3975], ["Si", 0.8333, 0.1667, 0.3975], ["C", 0.1667, 0.6667, 0.383], ["C", 0.3333, 0.0, 0.383], ["C", 0.1667, 0.1667, 0.383], ["C", 0.3333, 0.5, 0.383], ["C", 0.5, 0.8333, 0.383], ["C", 0.5, 0.3333, 0.383], ["C", 0.6667, 0.6667, 0.383], ["C", 0.8333, 0.0, 0.383], ["C", 0.6667, 0.1667, 0.383], ["C", 0.8333, 0.5, 0.383], ["C", 0.0, 0.8333, 0.383], ["C", 0.0, 0.3333, 0.383], ["H", 0.1667, 0.6667, 0.3585], ["H", 0.3333, 0.0, 0.3585], ["H", 0.1667, 0.1667, 0.3585], ["H", 0.3333, 0.5, 0.3585], ["H", 0.5, 0.8333, 0.3585], ["H", 0.5, 0.3333, 0.3585], ["H", 0.6667, 0.6667, 0.3585], ["H", 0.8333, 0.0, 0.3585], ["H", 0.6667, 0.1667, 0.3585], ["H", 0.8333, 0.5, 0.3585], ["H", 0.0, 0.8333, 0.3585], ["H", 0.0, 0.3333, 0.3585], ["Si", 0.001, 0.5029, 0.0001], ["Si", 0.1643, 0.8335, 0.9999], ["Si", 0.9995, 0.0002, 0.0077], ["Si", 0.1659, 0.3351, 0.9993], ["Si", 0.3307, 0.6608, 0.999], ["Si", 0.3375, 0.1652, 0.9996], ["Si", 0.4972, 0.4967, 0.9996], ["Si", 0.665, 0.8305, 0.9998], ["Si", 0.4973, 0.994, 0.9996], ["Si", 0.6679, 0.3356, 0.9988], ["Si", 0.8311, 0.6678, 0.0001], ["Si", 0.8341, 0.1748, 0.9971], ["C", 0.1679, 0.6687, 0.0138], ["C", 0.3325, 0.9979, 0.0142], ["C", 0.1689, 0.1672, 0.0133], ["C", 0.3321, 0.4978, 0.0146], ["C", 0.4982, 0.8296, 0.0143], ["C", 0.5005, 0.3322, 0.0143], ["C", 0.6643, 0.665, 0.0143], ["C", 0.8327, 0.0033, 0.0127], ["C", 0.6644, 0.1653, 0.0128], ["C", 0.833, 0.5012, 0.0142], ["C", 0.9992, 0.8332, 0.0155], ["C", 1.0, 0.3342, 0.0141], ["Si", 0.1676, 0.6672, 0.0573], ["Si", 0.3338, 0.9996, 0.0575], ["Si", 0.1678, 0.1674, 0.0582], ["Si", 0.3331, 0.5002, 0.0575], ["Si", 0.4989, 0.8318, 0.0574], ["Si", 0.5007, 0.333, 0.0574], ["Si", 0.6653, 0.6655, 0.0575], ["Si", 0.8326, 0.0009, 0.0579], ["Si", 0.6663, 0.1668, 0.0568], ["Si", 0.8325, 0.4996, 0.0574], ["Si", 1.0, 0.8327, 0.0588], ["Si", 0.9998, 0.3338, 0.0572], ["C", 0.1667, 0.5, 0.072], ["C", 0.3333, 0.8333, 0.072], ["C", 0.1667, 1.0, 0.072], ["C", 0.3333, 0.3333, 0.072], ["C", 0.5, 0.6667, 0.072], ["C", 0.5, 0.1667, 0.072], ["C", 0.6667, 0.5, 0.072], ["C", 0.8333, 0.8333, 0.072], ["C", 0.6667, 1.0, 0.072], ["C", 0.8333, 0.3333, 0.072], ["C", 0.0, 0.6667, 0.072], ["C", 0.0, 0.1667, 0.072], ["Si", 0.1667, 0.5, 0.1155], ["Si", 0.3333, 0.8333, 0.1155], ["Si", 0.1667, 1.0, 0.1155], ["Si", 0.3333, 0.3333, 0.1155], ["Si", 0.5, 0.6667, 0.1155], ["Si", 0.5, 0.1667, 0.1155], ["Si", 0.6667, 0.5, 0.1155], ["Si", 0.8333, 0.8333, 0.1155], ["Si", 0.6667, 1.0, 0.1155], ["Si", 0.8333, 0.3333, 0.1155], ["Si", 0.0, 0.6667, 0.1155], ["Si", 0.0, 0.1667, 0.1155], ["C", 0.1667, 0.6667, 0.1299], ["C", 0.3333, 0.0, 0.1299], ["C", 0.1667, 0.1667, 0.1299], ["C", 0.3333, 0.5, 0.1299], ["C", 0.5, 0.8333, 0.1299], ["C", 0.5, 0.3333, 0.1299], ["C", 0.6667, 0.6667, 0.1299], ["C", 0.8333, 0.0, 0.1299], ["C", 0.6667, 0.1667, 0.1299], ["C", 0.8333, 0.5, 0.1299], ["C", 0.0, 0.8333, 0.1299], ["C", 0.0, 0.3333, 0.1299], ["Si", 0.1667, 0.6667, 0.1732], ["Si", 0.3333, 0.0, 0.1732], ["Si", 0.1667, 0.1667, 0.1732], ["Si", 0.3333, 0.5, 0.1732], ["Si", 0.5, 0.8333, 0.1732], ["Si", 0.5, 0.3333, 0.1732], ["Si", 0.6667, 0.6667, 0.1732], ["Si", 0.8333, 0.0, 0.1732], ["Si", 0.6667, 0.1667, 0.1732], ["Si", 0.8333, 0.5, 0.1732], ["Si", 0.0, 0.8333, 0.1732], ["Si", 0.0, 0.3333, 0.1732], ["C", 1.0, 0.5, 0.1875], ["C", 0.1667, 0.8333, 0.1875], ["C", 0.0, 0.0, 0.1875], ["C", 0.1667, 0.3333, 0.1875], ["C", 0.3333, 0.6667, 0.1875], ["C", 0.3333, 0.1667, 0.1875], ["C", 0.5, 0.5, 0.1875], ["C", 0.6667, 0.8333, 0.1875], ["C", 0.5, 1.0, 0.1875], ["C", 0.6667, 0.3333, 0.1875], ["C", 0.8333, 0.6667, 0.1875], ["C", 0.8333, 0.1667, 0.1875], ["Si", 1.0, 0.5, 0.231], ["Si", 0.1667, 0.8333, 0.231], ["Si", 0.0, 0.0, 0.231], ["Si", 0.1667, 0.3333, 0.231], ["Si", 0.3333, 0.6667, 0.231], ["Si", 0.3333, 0.1667, 0.231], ["Si", 0.5, 0.5, 0.231], ["Si", 0.6667, 0.8333, 0.231], ["Si", 0.5, 1.0, 0.231], ["Si", 0.6667, 0.3333, 0.231], ["Si", 0.8333, 0.6667, 0.231], ["Si", 0.8333, 0.1667, 0.231], ["C", 0.1667, 0.6667, 0.2454], ["C", 0.3333, 0.0, 0.2454], ["C", 0.1667, 0.1667, 0.2454], ["C", 0.3333, 0.5, 0.2454], ["C", 0.5, 0.8333, 0.2454], ["C", 0.5, 0.3333, 0.2454], ["C", 0.6667, 0.6667, 0.2454], ["C", 0.8333, 0.0, 0.2454], ["C", 0.6667, 0.1667, 0.2454], ["C", 0.8333, 0.5, 0.2454], ["C", 0.0, 0.8333, 0.2454], ["C", 0.0, 0.3333, 0.2454], ["H", 0.1667, 0.6667, 0.27], ["H", 0.3333, 0.0, 0.27], ["H", 0.1667, 0.1667, 0.27], ["H", 0.3333, 0.5, 0.27], ["H", 0.5, 0.8333, 0.27], ["H", 0.5, 0.3333, 0.27], ["H", 0.6667, 0.6667, 0.27], ["H", 0.8333, 0.0, 0.27], ["H", 0.6667, 0.1667, 0.27], ["H", 0.8333, 0.5, 0.27], ["H", 0.0, 0.8333, 0.27], ["H", 0.0, 0.3333, 0.27], ["O", 0.9917, 0.6863, 0.7243], ["O", 0.7387, 0.3213, 0.896], ["Hf", 0.1892, 0.0872, 0.8672], ["Hf", 0.6346, 0.1661, 0.7553], ["O", 0.1754, 0.9461, 0.7884], ["Hf", 0.5124, 0.3381, 0.8088], ["O", 0.1698, 0.3351, 0.9624], ["O", 0.2451, 0.4699, 0.8682], ["O", 0.814, 0.8872, 0.8385], ["O", 0.2016, 0.4532, 0.775], ["O", 0.0977, 0.9122, 0.8434], ["O", 0.4516, 0.1419, 0.7298], ["O", 0.4861, 0.1572, 0.7871], ["O", 0.665, 0.3306, 0.6641], ["Hf", 0.6666, 0.6671, 0.6957], ["O", 0.0035, 0.5106, 0.9633], ["O", 0.642, 0.8153, 0.667], ["O", 0.3423, 0.1935, 0.6672], ["O", 0.0298, 0.013, 0.6659], ["O", 0.4019, 0.1897, 0.8518], ["Hf", 0.8382, 0.5816, 0.7605], ["Hf", 0.5078, 0.8105, 0.9347], ["O", 0.4312, 0.6312, 0.9075], ["Hf", 0.3728, 0.4977, 0.7465], ["Hf", 0.8725, 0.3695, 0.9319], ["O", 0.3946, 0.4188, 0.8313], ["O", 0.7774, 0.8852, 0.7821], ["O", 0.466, 0.1542, 0.9086], ["Hf", 0.0301, 0.2835, 0.8612], ["O", 0.8387, 0.8424, 0.7182], ["Hf", 0.8158, 0.9632, 0.8789], ["O", 0.0282, 0.1161, 0.8887], ["O", 0.2448, 0.5042, 0.7161], ["O", 0.8424, 0.816, 0.9035], ["O", 0.8406, 0.6968, 0.6664], ["Hf", 0.0949, 0.7467, 0.8154], ["Hf", 0.2865, 0.5281, 0.8175], ["O", 0.0001, 0.4848, 0.6677], ["O", 0.5006, 0.981, 0.8483], ["O", 0.6166, 0.9049, 0.8967], ["Hf", 0.4956, 0.8542, 0.6988], ["O", 0.9172, 0.5805, 0.9104], ["Hf", 0.5083, 0.3447, 0.9326], ["Hf", 0.6619, 0.7081, 0.8092], ["O", 0.1575, 0.0268, 0.719], ["O", 0.0505, 0.3917, 0.822], ["Hf", 0.5806, 0.1732, 0.8668], ["O", 0.7711, 0.3764, 0.7725], ["Hf", 0.9838, 0.3878, 0.7761], ["O", 0.6142, 0.4852, 0.9003], ["O", 0.9684, 0.6168, 0.8475], ["O", 0.0464, 0.0862, 0.7674], ["Hf", 0.8872, 0.301, 0.696], ["Hf", 0.4733, 0.5153, 0.8725], ["Hf", 0.9653, 0.7685, 0.9266], ["O", 0.6627, 0.836, 0.9629], ["Hf", 0.7887, 0.514, 0.8692], ["O", 0.1542, 0.3298, 0.6638], ["Hf", 0.0183, 0.8461, 0.6967], ["O", 0.6455, 0.5307, 0.7862], ["O", 0.8451, 0.6935, 0.9639], ["O", 0.4773, 0.9669, 0.9618], ["O", 0.9972, 0.4463, 0.7307], ["O", 0.8176, 0.1535, 0.8643], ["O", 0.3501, 0.3225, 0.7192], ["O", 0.8306, 0.1754, 0.7694], ["O", 0.6734, 0.3463, 0.9607], ["O", 0.49, 0.4802, 0.9625], ["O", 0.6682, 0.5868, 0.8474], ["Hf", 0.409, 0.795, 0.8659], ["O", 0.9782, 0.1806, 0.714], ["O", 0.9007, 0.742, 0.7959], ["O", 0.5038, 0.6951, 0.8459], ["O", 0.7091, 0.2741, 0.7159], ["O", 0.0977, 0.1572, 0.8342], ["O", 0.4628, 0.6333, 0.7876], ["O", 0.6455, 0.9944, 0.7308], ["O", 0.0381, 0.3765, 0.9079], ["O", 0.1519, 0.8452, 0.9624], ["O", 0.5048, 0.994, 0.667], ["O", 0.1536, 0.9516, 0.9069], ["Hf", 0.9917, 0.9684, 0.8053], ["Hf", 0.5333, 0.3093, 0.6987], ["O", 0.666, 0.5078, 0.7224], ["O", 0.0237, 0.5963, 0.7821], ["O", 0.2614, 0.7077, 0.8307], ["O", 0.6785, 0.3419, 0.8388], ["Hf", 0.2415, 0.4522, 0.9244], ["Hf", 0.2834, 0.1116, 0.7586], ["Hf", 0.1663, 0.2022, 0.6942], ["O", 0.5271, 0.4973, 0.6672], ["O", 0.8346, 0.1982, 0.9602], ["O", 0.3174, 0.8001, 0.7214], ["O", 0.3456, 0.8338, 0.9087], ["Hf", 0.3213, 0.9828, 0.9324], ["O", 0.3498, 0.1605, 0.962], ["O", 0.1445, 0.8062, 0.6675], ["O", 0.8229, 0.1583, 0.6633], ["Hf", 0.1583, 0.6228, 0.7037], ["O", 0.335, 0.3419, 0.9078], ["Hf", 0.848, 0.014, 0.7448], ["O", 0.5231, 0.6844, 0.7218], ["O", 0.3598, 0.3092, 0.7767], ["O", 0.3284, 0.6838, 0.6678], ["O", 0.3316, 0.6471, 0.9611]]}, "definitions": "The barrier for holes is the channel's valence edge less the insulator's, and that for electrons is the insulator's conduction edge less the channel's. By our own rule, the glass's valence edge passes over one filled level for every 20 anions, which in oxides usually puts it 0.2 to 0.7 eV under the highest, and with nitrogen can put it further. Its conduction edge passes over up to as many empty levels that are spread over fewer than ten atoms.", "notes_on_the_results": {"known_limit": "Against 12 measured cases on GaN and SiC, ten of this method's conduction edges were within about 0.8 eV, as often high as low. MgO's was about 3 eV too low, and that of an oxide of Al and Ti 1.5 eV too high. So a change in the barrier for electrons between insulators was no better than predicting none. "}, "run_times": ["r²SCAN and HSE06 on the channel's crystal (8 atoms): 8 s on 16 vCPUs (Intel Xeon).", "melt, quench and vibrations of the glass with PET-MAD, 6 runs (99 atoms): 858 to 1,550 s each on 4 vCPUs (AMD EPYC, Intel Xeon).", "r²SCAN relaxation of the glass in the DFT code, 6 runs (99 atoms): 121 to 575 s each on 16 vCPUs (AMD EPYC, Intel Xeon).", "levels of the glass in the DFT code, once with HSE06 and twice with dielectric-dependent PBE0, 6 runs (99 atoms): 457 to 883 s each on 16 vCPUs (AMD EPYC, Intel Xeon).", "melt and quench of the insulator on the channel with PET-MAD, 10 runs (273 atoms): 792 to 1,488 s each on 16 vCPUs (AMD EPYC, Intel Xeon).", "r²SCAN relaxation of the stack in the DFT code, 10 runs (369 atoms): 219 to 499 s each on 16 vCPUs (AMD EPYC)."]}